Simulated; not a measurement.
{"formula": "In12Ga4Ir2O15", "space_group": "Pnn2", "property": "electric field gradients and quadrupole couplings", "method": {"name": "r²SCAN", "program": "dft", "known_error": "These runs use's own PAW data, which differ from the ground state's."}, "notes": ["The gradients are for atoms at rest. Vzz is the tensor's principal value of largest size. A coupling is the size of eQVzz/h, for the isotope's tabulated quadrupole moment Q (Stone, IAEA, INDC(NDS)-0833, 2021). A site's number counts its element's sites in the structure's order.", "Spin–orbit coupling is left out, which can move the gradients at and beside In and Ir. In our tests it moved some heavy elements' by next to nothing, and Bi's in Bi₂Se₃ by over half.", "The remaining notes are on the crystal's structure and ground state.", "The gap of an oxide of Zn, Cd, In or tetravalent Sn in r²SCAN is often half the real one."], "caution": "Some of these results are doubtful; see the notes after them.", "structure": {"cell": {"a": 6.834, "b": 19.623, "c": 7.488}, "sites": [["In", "2a", 0, 0, 0], ["In", "2b", 0, 0.5, 0.4584], ["In", "4c", 0.0248, 0.1341, 0.2451], ["In", "4c", 0.0246, 0.3783, 0.7654], ["In", "4c", 0.0363, 0.1264, 0.7491], ["In", "4c", 0.0424, 0.3684, 0.2227], ["In", "4c", 0.2329, 0.7569, 0.9957], ["Ga", "4c", 0.224, 0.751, 0.4931], ["Ga", "4c", 0.2434, 0.5142, 1.0191], ["Ir", "4c", 0.2315, 0.8922, 0.9971], ["O", "2a", 0, 0, 0.5779], ["O", "4c", 0.0042, 0.8108, 0.5001], ["O", "4c", 0.0421, 0.3011, 0.9892], ["O", "4c", 0.1126, 0.4349, 0.9991], ["O", "4c", 0.2037, 0.5647, 0.2314], ["O", "4c", 0.2222, 0.7046, 0.2784], ["O", "4c", 0.2295, 0.7049, 0.7072], ["O", "4c", 0.2451, 0.5716, 0.8237]], "relaxed_in": "r²SCAN", "starting_structure": "a calculated one from the Materials Project"}, "values": {"sites": {"In1": {"Vzz_1e21_V_per_m2": -48.6, "asymmetry": 0.03, "isotope": "115In", "quadrupole_coupling_size_MHz": 906, "highest_NQR_line_MHz": 151}, "In2": {"Vzz_1e21_V_per_m2": -37.5, "asymmetry": 0.04, "isotope": "115In", "quadrupole_coupling_size_MHz": 700, "highest_NQR_line_MHz": 117}, "In3": {"Vzz_1e21_V_per_m2": -24.8, "asymmetry": 0.43, "isotope": "115In", "quadrupole_coupling_size_MHz": 464, "highest_NQR_line_MHz": 76.2}, "In4": {"Vzz_1e21_V_per_m2": -20.7, "asymmetry": 0.3, "isotope": "115In", "quadrupole_coupling_size_MHz": 387, "highest_NQR_line_MHz": 64.1}, "In5": {"Vzz_1e21_V_per_m2": -21.2, "asymmetry": 0.65, "isotope": "115In", "quadrupole_coupling_size_MHz": 396, "highest_NQR_line_MHz": 63.7}, "In6": {"Vzz_1e21_V_per_m2": -16.2, "asymmetry": 0.18, "isotope": "115In", "quadrupole_coupling_size_MHz": 303, "highest_NQR_line_MHz": 50.4}, "In7": {"Vzz_1e21_V_per_m2": -16.3, "asymmetry": 0.36, "isotope": "115In", "quadrupole_coupling_size_MHz": 304, "highest_NQR_line_MHz": 50.1}, "Ga1": {"Vzz_1e21_V_per_m2": -5.94, "asymmetry": 0.23, "isotope": "69Ga", "quadrupole_coupling_size_MHz": 24.6, "highest_NQR_line_MHz": 12.4}, "Ga2": {"Vzz_1e21_V_per_m2": -6.06, "asymmetry": 0.88, "isotope": "69Ga", "quadrupole_coupling_size_MHz": 25.0, "highest_NQR_line_MHz": 14.0}, "Ir": {"Vzz_1e21_V_per_m2": -7.09, "asymmetry": 0.97, "Vzz_axis": "at 39° to its shortest bond (to In)", "isotope": "191Ir", "quadrupole_coupling_size_MHz": 140, "highest_NQR_line_MHz": 80.1}, "O1": {"Vzz_1e21_V_per_m2": 5.98, "asymmetry": 0.36, "isotope": "17O", "quadrupole_coupling_size_MHz": 3.7, "highest_NQR_line_MHz": 1.08}, "O2": {"Vzz_1e21_V_per_m2": 2.95, "asymmetry": 0.16, "isotope": "17O", "quadrupole_coupling_size_MHz": 1.83, "highest_NQR_line_MHz": 0.546}, "O3": {"Vzz_1e21_V_per_m2": 3.56, "asymmetry": 0.2, "isotope": "17O", "quadrupole_coupling_size_MHz": 2.21, "highest_NQR_line_MHz": 0.656}, "O4": {"Vzz_1e21_V_per_m2": -6.13, "asymmetry": 0.92, "isotope": "17O", "quadrupole_coupling_size_MHz": 3.79, "highest_NQR_line_MHz": 1.02}, "O5": {"Vzz_1e21_V_per_m2": -3.35, "asymmetry": 0.21, "isotope": "17O", "quadrupole_coupling_size_MHz": 2.07, "highest_NQR_line_MHz": 0.617}, "O6": {"Vzz_1e21_V_per_m2": 5.14, "asymmetry": 0.43, "isotope": "17O", "quadrupole_coupling_size_MHz": 3.18, "highest_NQR_line_MHz": 0.924}, "O7": {"Vzz_1e21_V_per_m2": 4.91, "asymmetry": 0.35, "isotope": "17O", "quadrupole_coupling_size_MHz": 3.04, "highest_NQR_line_MHz": 0.891}, "O8": {"Vzz_1e21_V_per_m2": -5.8, "asymmetry": 0.45, "isotope": "17O", "quadrupole_coupling_size_MHz": 3.59, "highest_NQR_line_MHz": 1.04}}}, "ground_state": {"method": "r²SCAN", "program": "dft", "energy_above_hull_meV_per_atom": 0, "magnetic_order": "none"}, "notes_on_the_results": {"notes": ["By Löwdin's projections in the DFT code, Ir's d orbitals hold 8.20 electrons, and dxy + dx²−y² − (dxz + dyz)/2 − dz² is −0.05, with z along the axis of Vzz. These counts move charge from anions to cations, so they compare only between sites with like neighbours, and to about 0.03 electron. A positive imbalance makes Vzz more positive, but uneven p orbitals, which aren't counted, often outweigh it.", "The gradient at Ir is less sure than the known error says.", "Where the asymmetry is near 1, Vzz's sign and axis say little."]}, "run_times": {"this_property": ["r²SCAN single point with electric field gradients (66 atoms, 36 k-points): 3.8 min on 4 vCPUs (Intel Xeon).", "r²SCAN single point (66 atoms, 36 k-points): 2.6 min on 16 vCPUs (AMD EPYC).", "Together these used 57 vCPU-minutes."]}}